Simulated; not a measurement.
{"material": "amorphous SiO₂/largely crystalline HfO₂ with an oxide layer of 75% Lu and 25% P", "family": "dipole layers between amorphous silica and largely crystalline hafnia", "design": {"dopant": "Lu", "codopant": "P", "share": 25}, "added_cations_1e14_per_cm2": {"Lu": 5.44, "P": 1.81}, "method": "Learned potentials made this structure. NEP89 quenched the two films, and PET-MAD relaxed them, and then, with every mass set to 25 u, melted the middle of the stack at 5000 K, held it at 3200 K for 4.5 ps, cooled it to 1400 K in 9 ps and then to 100 K, and relaxed it. r²SCAN at 500 eV (PAW, Γ point, dipole correction) then relaxed it for up to 12 steps, towards 0.12 eV/Å. Atoms tagged 0 stayed where the potentials put them, and those tagged 2 moved as one body. The undoped stacks' and crystalline oxides' values were calculated beforehand in the DFT code, with the same PAW files. A threshold shift is the vacuum step of a blank, which is the same stack with a layer of HfO₂, less this stack's. In trials with P alone, no chain of bonds joined the silica to the hafnia in 3 of 16 cells. The shift of such a cell is that of two separate faces with the oxide between them, and not of a bonded gate stack.", "check_against_measurements": "This method missed its check: for six elements, differences between mean shifts were 0.32 V off, where 0.25 was allowed and predicting no change gives 0.44. That supports a large change's direction, and not its size. The other quantities are unchecked. No measured shift was compared for Lu. No measured shift was compared for P.", "limits": "There is no silicon channel, gate metal or fixed charge, and the layer was put at the interface by hand. The potentials have no explicit long-range electrostatics. PET-MAD's energies favour large dipoles more than r²SCAN's do, so it probably exaggerates differences between layers. The slab's free faces can set its gap. The melt's height is fixed by an assumed volume for each oxide, which the added thickness mostly repeats.", "note": "This is one small glass. Its step scatters from glass to glass by 0.6 to 1.2 V, depending on the layer, so only the mean of many is a prediction. A state's shares are as the DFT code divides it among the atoms, and another division would give other shares.", "zero_of_the_shifts": "The blank only adds HfO₂ to HfO₂, which should shift nothing, yet its vacuum step lies 0.26 ± 0.05 V from that of the stack with no layer, for an unknown cause. So the zero of these shifts is unsure by about that much, and those from the blank were mostly more negative than the measured ones.", "threshold_shift_of_all_cells_V": {"mean": -0.301, "standard_error": 0.088, "cells": 125, "mean_from_the_stack_with_no_layer": -0.046}, "r2SCAN": {"vacuum_step_hafnia_less_silica_eV": 0.159, "slab_gap_eV": 3.557, "highest_filled_state_shares": {"Si": 0.0, "O": 0.95, "Hf": 0.05, "Lu": 0.0, "P": 0.0}, "lowest_empty_state_shares": {"Si": 0.0, "O": 0.44, "Hf": 0.55, "Lu": 0.01, "P": 0.0}, "threshold_shift_V": -1.764, "largest_force_left_eV_per_angstrom": 0.251, "dopants": {"Lu": {"effective_coordination_number": 5.19, "oxygen_bond_angstrom": 2.225, "share_of_its_oxygens_on_Si": 0.36, "share_of_its_oxygens_on_Hf": 0.61}, "P": {"effective_coordination_number": 3.97, "oxygen_bond_angstrom": 1.538, "share_of_its_oxygens_on_Si": 0.0, "share_of_its_oxygens_on_Hf": 0.62}}, "Si_O_Si_bridges": 41, "oxygens_on_one_Si": 14, "O_O_bonds": 0}, "structure_from_the_learned_potentials": {"cell_angstrom": [10.5, 10.5, 29.0], "elements": "Si Si O O Si O O Si O Si Si Si O O O O Si Si O O O O Si O O O O O Si O Si O O O O O Si O Si O Si O O O O O O O O O Si O Si Si Si Si O Si O O O O O Si Si O O O O O O Si O Hf O Hf O O O O O O O O O Hf O Hf Hf O O O O O O Hf Hf O Hf Hf O O O O O O Hf Hf O Hf Hf Hf O O Hf O Hf O O Hf O Hf O O Hf Hf O Hf O O O O O O Hf O O O O Hf O Hf O O O O Lu Lu O O O O Lu O O O Lu Lu O O Lu P O O P O", "tags": "0110000100011010001011010101101001010110101110000001011100011110110101012221211111212112122112121111211222211121222122222222121122211122112211111111111111111111111111", "positions_angstrom": [[4.136, 7.156, 6.208], [3.538, 0.65, 15.374], [7.621, 2.506, 10.872], [8.192, 3.64, 8.526], [0.783, 10.255, 5.86], [3.46, 0.611, 8.892], [5.888, 6.121, 8.426], [2.808, 6.483, 10.688], [10.328, 5.417, 7.805], [1.398, 2.364, 6.353], [1.23, 7.497, 5.779], [7.2, 10.177, 12.24], [7.821, 0.568, 13.506], [1.045, 3.868, 5.929], [1.062, 0.597, 9.916], [9.166, 0.664, 8.725], [3.33, 0.616, 7.284], [4.938, 7.411, 8.823], [2.315, 6.52, 12.191], [4.761, 0.127, 6.745], [0.669, 2.206, 12.433], [7.507, 5.579, 13.253], [5.347, 4.935, 7.404], [2.99, 1.158, 11.682], [4.253, 4.158, 8.314], [6.499, 8.884, 12.854], [7.31, 9.97, 6.961], [1.42, 6.331, 9.723], [9.294, 8.338, 10.945], [4.71, 5.647, 6.089], [8.601, 3.438, 10.052], [0.608, 2.029, 7.734], [0.932, 1.259, 5.224], [0.07, 8.536, 11.922], [3.703, 7.352, 7.767], [5.063, 2.837, 10.429], [5.804, 9.42, 7.029], [2.475, 2.816, 9.819], [8.791, 5.714, 12.249], [8.168, 1.87, 6.579], [10.491, 1.479, 9.108], [9.794, 10.191, 6.456], [6.078, 0.688, 11.603], [2.613, 1.353, 14.25], [3.377, 4.955, 10.607], [0.265, 6.257, 5.336], [1.03, 7.616, 7.408], [5.348, 8.243, 5.961], [2.071, 10.156, 6.878], [5.714, 8.797, 8.533], [7.937, 3.423, 6.953], [10.118, 2.792, 10.019], [8.584, 0.428, 7.203], [2.563, 1.184, 10.125], [3.876, 3.686, 9.786], [10.462, 8.707, 13.579], [6.418, 3.913, 6.776], [10.377, 4.962, 6.242], [2.784, 7.264, 5.351], [4.086, 7.393, 10.222], [8.429, 7.127, 11.55], [8.857, 4.775, 10.874], [7.139, 2.916, 15.455], [0.256, 6.779, 8.573], [2.254, 2.091, 12.872], [8.34, 9.678, 11.114], [2.973, 2.084, 6.655], [9.749, 7.778, 9.418], [0.846, 8.879, 5.009], [9.026, 8.121, 14.131], [8.918, 4.305, 5.998], [6.139, 2.31, 11.545], [3.735, 0.086, 23.927], [10.354, 7.084, 22.464], [6.221, 1.834, 22.164], [7.574, 7.005, 17.453], [6.218, 5.333, 22.171], [7.667, 8.506, 18.98], [2.58, 1.642, 19.278], [7.852, 3.084, 19.574], [3.459, 1.548, 16.729], [9.76, 0.001, 20.294], [0.969, 8.832, 22.171], [5.633, 3.99, 17.657], [0.967, 5.335, 22.177], [5.289, 5.192, 19.328], [5.018, 7.438, 14.724], [2.442, 1.835, 23.556], [8.07, 1.194, 20.133], [8.983, 3.583, 23.932], [8.944, 1.839, 21.968], [6.355, 0.1, 20.25], [6.977, 8.934, 15.933], [3.697, 1.841, 21.972], [4.228, 9.468, 18.313], [10.354, 3.584, 22.461], [7.41, 3.074, 17.542], [4.337, 4.53, 15.072], [6.226, 4.368, 14.507], [2.619, 3.327, 20.193], [6.219, 8.833, 22.168], [0.272, 5.675, 15.679], [1.404, 3.833, 16.805], [3.695, 8.832, 21.975], [3.732, 3.583, 23.93], [8.941, 5.333, 21.975], [2.44, 5.333, 23.56], [2.5, 0.078, 18.064], [9.571, 9.523, 17.356], [5.74, 8.796, 19.498], [2.44, 8.832, 23.559], [9.815, 8.658, 19.39], [8.983, 0.086, 23.922], [8.982, 7.084, 23.934], [7.689, 8.832, 23.556], [5.505, 7.239, 17.8], [10.357, 0.084, 22.455], [6.542, 3.582, 23.981], [3.692, 5.333, 21.974], [7.691, 1.835, 23.552], [3.732, 7.083, 23.929], [5.107, 0.084, 22.457], [6.544, 0.086, 23.982], [1.292, 3.582, 23.988], [4.249, 8.039, 16.383], [7.689, 5.332, 23.559], [6.685, 1.226, 17.378], [7.05, 7.634, 14.289], [1.294, 0.085, 23.982], [1.292, 7.086, 23.991], [6.541, 7.084, 23.984], [3.286, 4.663, 18.816], [5.204, 7.044, 20.328], [1.256, 8.974, 18.491], [5.104, 3.583, 22.456], [8.943, 8.83, 21.973], [7.163, 6.015, 15.742], [10.219, 6.991, 20.345], [0.969, 1.836, 22.168], [5.104, 7.082, 22.458], [0.604, 3.76, 20.271], [6.911, 0.458, 15.578], [10.176, 3.32, 15.045], [4.876, 3.614, 20.412], [0.768, 0.838, 17.057], [9.588, 7.003, 17.854], [3.54, 3.698, 16.86], [1.009, 4.243, 11.497], [9.017, 0.89, 15.874], [5.056, 0.466, 14.894], [1.088, 7.853, 14.398], [2.683, 6.87, 16.32], [2.115, 5.969, 14.255], [10.289, 5.407, 12.784], [2.532, 3.701, 12.899], [7.372, 5.576, 18.831], [9.469, 5.094, 19.57], [0.683, 7.76, 16.574], [9.094, 1.385, 18.246], [0.176, 10.243, 13.937], [9.736, 1.536, 13.911], [9.788, 0.533, 17.168], [5.997, 3.17, 12.88], [9.405, 4.168, 17.305], [0.05, 4.224, 16.21], [2.972, 9.722, 15.991]]}, "structure_after_r2SCAN": {"cell_angstrom": [10.5, 10.5, 29.0], "elements": "Si Si O O Si O O Si O Si Si Si O O O O Si Si O O O O Si O O O O O Si O Si O O O O O Si O Si O Si O O O O O O O O O Si O Si Si Si Si O Si O O O O O Si Si O O O O O O Si O Hf O Hf O O O O O O O O O Hf O Hf Hf O O O O O O Hf Hf O Hf Hf O O O O O O Hf Hf O Hf Hf Hf O O Hf O Hf O O Hf O Hf O O Hf Hf O Hf O O O O O O Hf O O O O Hf O Hf O O O O Lu Lu O O O O Lu O O O Lu Lu O O Lu P O O P O", "tags": "0110000100011010001011010101101001010110101110000001011100011110110101012221211111212112122112121111211222211121222122222222121122211122112211111111111111111111111111", "positions_angstrom": [[4.136, 7.156, 6.208], [3.704, 0.381, 15.233], [7.684, 2.262, 10.813], [8.192, 3.64, 8.526], [0.783, 10.255, 5.86], [3.46, 0.611, 8.892], [5.888, 6.121, 8.426], [2.839, 6.406, 10.657], [10.328, 5.417, 7.805], [1.398, 2.364, 6.353], [1.23, 7.497, 5.779], [7.239, 10.021, 12.147], [7.919, 0.391, 13.37], [1.045, 3.868, 5.929], [1.062, 0.63, 9.923], [9.166, 0.664, 8.725], [3.33, 0.616, 7.284], [4.938, 7.411, 8.823], [2.338, 6.284, 12.167], [4.761, 0.127, 6.745], [0.826, 2.083, 12.429], [7.303, 5.392, 13.13], [5.347, 4.935, 7.404], [3.102, 1.068, 11.653], [4.253, 4.158, 8.314], [6.538, 8.727, 12.765], [7.31, 9.97, 6.961], [1.472, 6.322, 9.681], [9.282, 8.142, 10.967], [4.71, 5.647, 6.089], [8.528, 3.355, 10.041], [0.608, 2.029, 7.734], [0.932, 1.259, 5.224], [0.091, 8.075, 11.903], [3.703, 7.352, 7.767], [5.142, 2.749, 10.38], [5.804, 9.42, 7.029], [2.526, 2.814, 9.866], [8.534, 5.518, 12.077], [8.168, 1.87, 6.579], [10.481, 1.511, 9.125], [9.794, 10.191, 6.456], [6.102, 0.497, 11.489], [2.636, 1.104, 14.235], [3.549, 4.937, 10.604], [0.265, 6.257, 5.336], [1.03, 7.616, 7.408], [5.348, 8.243, 5.961], [2.071, 10.156, 6.878], [5.714, 8.797, 8.533], [7.937, 3.423, 6.953], [10.101, 2.836, 10.046], [8.584, 0.428, 7.203], [2.58, 1.176, 10.136], [3.955, 3.641, 9.792], [10.592, 8.24, 13.574], [6.418, 3.913, 6.776], [10.377, 4.962, 6.242], [2.784, 7.264, 5.351], [4.081, 7.386, 10.221], [8.276, 7.028, 11.561], [8.29, 4.761, 10.682], [7.385, 2.576, 15.381], [0.256, 6.779, 8.573], [2.394, 1.95, 12.893], [8.434, 9.538, 11.08], [2.973, 2.084, 6.655], [9.696, 7.669, 9.415], [0.846, 8.879, 5.009], [9.076, 7.798, 14.101], [8.918, 4.305, 5.998], [6.193, 2.12, 11.483], [4.194, -0.642, 23.767], [10.814, 6.356, 22.303], [6.68, 1.106, 22.003], [7.884, 6.272, 17.461], [6.678, 4.605, 22.01], [7.976, 7.765, 18.941], [2.782, 0.861, 19.213], [8.232, 2.421, 19.485], [3.592, 1.128, 16.672], [10.108, -0.684, 20.142], [1.429, 8.104, 22.011], [5.776, 3.521, 17.526], [1.426, 4.606, 22.016], [5.464, 4.476, 19.336], [4.994, 6.893, 14.423], [2.901, 1.107, 23.395], [8.424, 0.52, 20.006], [9.443, 2.855, 23.772], [9.403, 1.111, 21.808], [6.69, -0.587, 20.095], [6.617, 8.71, 15.623], [4.156, 1.113, 21.811], [4.437, 8.894, 18.171], [10.814, 2.856, 22.3], [7.599, 2.626, 17.515], [4.484, 4.178, 15.058], [6.395, 4.059, 14.519], [2.906, 2.494, 20.157], [6.679, 8.105, 22.008], [0.708, 4.996, 15.702], [1.529, 3.126, 17.059], [4.155, 8.104, 21.814], [4.192, 2.855, 23.77], [9.401, 4.605, 21.815], [2.9, 4.604, 23.4], [2.666, -0.55, 17.858], [9.727, 8.778, 17.186], [6.004, 8.141, 19.348], [2.9, 8.104, 23.398], [10.113, 7.952, 19.294], [9.443, -0.642, 23.762], [9.441, 6.356, 23.773], [8.149, 8.104, 23.396], [5.886, 6.854, 17.644], [10.817, -0.644, 22.295], [7.001, 2.854, 23.821], [4.151, 4.605, 21.813], [8.151, 1.107, 23.392], [4.191, 6.355, 23.768], [5.567, -0.644, 22.297], [7.004, -0.642, 23.821], [1.751, 2.854, 23.827], [4.673, 7.759, 16.276], [8.149, 4.604, 23.398], [6.795, 0.84, 17.237], [7.1, 7.379, 14.097], [1.754, -0.643, 23.821], [1.751, 6.358, 23.831], [7.001, 6.356, 23.824], [3.505, 3.964, 18.865], [5.55, 6.359, 20.176], [1.491, 8.345, 18.33], [5.563, 2.855, 22.296], [9.403, 8.102, 21.813], [7.317, 5.695, 15.611], [10.638, 6.281, 20.209], [1.429, 1.108, 22.008], [5.564, 6.354, 22.297], [0.903, 2.991, 20.177], [6.975, 0.246, 15.391], [10.493, 2.686, 15.078], [5.258, 2.798, 20.257], [0.904, 0.111, 16.846], [9.877, 6.295, 17.809], [3.664, 3.246, 16.823], [1.138, 4.18, 11.674], [9.122, 0.196, 15.71], [5.173, 0.526, 14.618], [1.189, 7.352, 14.382], [3.086, 6.542, 16.287], [3.112, 5.785, 14.203], [9.974, 5.026, 12.547], [2.728, 3.549, 12.98], [7.608, 4.787, 18.71], [9.824, 4.384, 19.489], [0.971, 7.031, 16.489], [9.257, 0.623, 18.084], [0.389, 9.792, 13.774], [9.953, 1.071, 13.832], [9.921, -0.212, 16.976], [6.089, 2.93, 12.848], [9.573, 3.62, 17.209], [0.336, 3.597, 16.235], [3.364, 9.356, 15.756]]}, "run_times": ["melt and quench of 2 cells with the learned potential PET-MAD, 64 runs (166 atoms): 4,031 to 7,036 s each on 4 vCPUs (AMD EPYC).", "r²SCAN relaxation, 126 runs (166 atoms): 109 to 1,159 s each on 16 vCPUs (AMD EPYC, Intel Xeon).", "HSE06 single point, 4 runs (166 atoms): 487 to 1,197 s each on 16 vCPUs (AMD EPYC, Intel Xeon)."]}